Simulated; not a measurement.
{"formula": "AgAu14Bi", "space_group": "P4/mmm", "property": "plasma frequency and Fermi velocity", "method": {"name": "r²SCAN", "program": "The DFT code and BoltzTraP2 26.3.1", "known_error": "In our tests on 28 metals, its plasma frequencies missed the measured ones by 13% in the median and were mostly too high, most of all in the magnets Fe and FeSn, at 1.7 and 2.6 times the measured."}, "notes": ["BoltzTraP2 interpolated the bands from 3128 irreducible k-points. The sums over the Fermi surface are at 300 K, without spin–orbit coupling. The plasma frequency is Drude's, unscreened. All electrons are taken to have one mean free path λ, which isn't calculated. Correlations that make electrons heavier are left out."], "values": {"plasma_frequency_eV": 5.73, "rms_fermi_velocity_1e5_m_per_s": 9.05, "resistivity_times_mean_free_path_1e-16_ohm_m2": 14.3, "lowest_plasma_frequency_eV": 5.35, "highest_plasma_frequency_eV": 5.91, "resistivity_times_mean_free_path_along_best_axis_1e-16_ohm_m2": 13.7, "resistivity_times_mean_free_path_along_worst_axis_1e-16_ohm_m2": 15.5}, "structure": {"cell": {"a": 5.951, "c": 8.244}, "sites": [["Ag", "1a", 0, 0, 0], ["Au", "1b", 0, 0, 0.5], ["Au", "1d", 0.5, 0.5, 0.5], ["Au", "2e", 0, 0.5, 0.5], ["Au", "2f", 0, 0.5, 0], ["Au", "8r", 0.2445, 0.2445, 0.2567], ["Bi", "1c", 0.5, 0.5, 0]], "relaxed_in": "r²SCAN", "starting_structure": "a calculated one from the Alexandria database"}, "ground_state": {"method": "r²SCAN", "program": "dft", "energy_above_hull_meV_per_atom": 44, "magnetic_order": "none"}, "notes_on_the_results": {"notes": ["The plasma frequency is 5.91 eV in the ab plane and 5.35 along c, with a root mean square of 5.73. On their own k-mesh, these sums have 0.28 states per eV and atom at the Fermi level.", "The resistivity times λ is 13.7 × 10⁻¹⁶ Ω m² in the ab plane and 15.5 along c, with a harmonic mean of 14.3."]}, "run_times": {"this_property": ["r²SCAN single point with band energies, 18 runs (16 atoms, 150 k-points): from 18 s (bands at 39 k-points) to 2.0 min (bands at 521 k-points) on 16 vCPUs (Intel Xeon), summing to 22 min.", "BoltzTraP2, band interpolation and Boltzmann transport, 6 runs (16 atoms, 7 bands): from 5 s (39 irreducible k-points) to 74 s (3,128 irreducible k-points) on 4 vCPUs (AMD EPYC), summing to 2.0 min.", "Together these used 5.9 vCPU-hours."]}}